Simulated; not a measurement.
{"formula": "W3Se2S4", "space_group": "P3m1", "property": "effective masses", "method": {"name": "r²SCAN+rVV10 without spin–orbit coupling or phonons, as the bare bands' conductivity masses, averaged over each edge's carriers at 300 K", "program": "The DFT code and BoltzTraP2 26.3.1", "known_error": "In our tests against HSE06 with spin–orbit coupling, r²SCAN's mean masses were 8% off for the electrons of 12 semiconductors and 13% off for the holes of nine, which were mostly too light."}, "notes": ["A carrier's mass is the harmonic mean over directions.", "The distance to the next band is the least at one k-point, among the states within 0.1 eV of the edge.", "Spin–orbit coupling on its heavy atoms can change the masses markedly.", "Values are capped at 50 mₑ. A heavier mass is only rough, and the interpolation's noise can make it far too light.", "The remaining notes are on the crystal's structure and ground state.", "With spin–orbit coupling a gap in r²SCAN+rVV10 is usually too narrow, so it needn't be nearer the real one than the gap without."], "caution": "Some of these results are doubtful; see the notes after them.", "structure": {"cell": {"a": 3.21, "c": 19.662}, "sites": [["W", "1a", 0, 0, 0], ["W", "1a", 0, 0, 0.3569], ["W", "1b", "1/3", "2/3", 0.6729], ["Se", "1b", "1/3", "2/3", 0.0864], ["Se", "1b", "1/3", "2/3", 0.9136], ["S", "1a", 0, 0, 0.5941], ["S", "1a", 0, 0, 0.7517], ["S", "1b", "1/3", "2/3", 0.2781], ["S", "1b", "1/3", "2/3", 0.4357]], "relaxed_in": "r²SCAN+rVV10", "starting_structure": "a calculated one from the Alexandria database"}, "values": {"electron_mass_mₑ": 0.45, "electron_masses_by_direction_mₑ": {"in the ab plane": 0.3, "along c": "over 50"}, "electron_density_of_states_mass_mₑ": 1.7, "effective_density_of_conduction_states_at_300_K_per_cm3": 5.6e+19, "conduction_bottom_at": "K", "distance_to_the_next_conduction_band_eV": 0.01, "hole_mass_mₑ": 0.82, "hole_masses_by_direction_mₑ": {"in the ab plane": 0.6, "along c": 2.7}, "hole_density_of_states_mass_mₑ": 1.3, "effective_density_of_valence_states_at_300_K_per_cm3": 3.6e+19, "valence_top_at": "A", "distance_to_the_next_valence_band_eV": 0.15}, "ground_state": {"method": "r²SCAN+rVV10", "program": "dft", "energy_above_hull_meV_per_atom": 20, "magnetic_order": "none"}, "notes_on_the_results": {"notes": ["Electrons, whose edge lies at K: 0.30 mₑ in the ab plane and 310 along c, with a harmonic mean of 0.45. Their density-of-states mass, with all bands and valleys, is 1.70 mₑ. At the edge's own wavevector, the next band lies 0.01 eV higher. Among the states within 0.1 eV of the edge, that vertical distance is no smaller.", "HSE06 puts the conduction bottom at H, so the electrons' masses may differ from these.", "HSE06 puts the valence top at H, so the holes' masses may differ from these.", "With spin–orbit coupling the conduction bottom is at H, so the electrons' masses may differ from these.", "With spin–orbit coupling the valence top is at H, so the holes' masses may differ from these.", "The remaining notes are on the crystal's structure and ground state.", "At its size, the gap in r²SCAN+rVV10 is typically 20 to 40% too narrow, by our tests, and can be under half the real one."]}, "run_times": {"this_property": ["r²SCAN+rVV10 single point with band energies, 3 runs (9 atoms, 98 k-points): from 13 s (bands at 1 k-point) to 21 s (bands at 83 k-points) on 4 vCPUs (AMD EPYC), summing to 51 s.", "r²SCAN+rVV10 single point with band energies, 4 runs (9 atoms, 98 k-points): from 11 s (bands at 175 k-points) to 17 s (bands at 320 k-points) on 16 vCPUs (AMD EPYC), summing to 56 s.", "BoltzTraP2, band interpolation and Boltzmann transport (9 atoms, 4 bands, 439 irreducible k-points): 25 s on 4 vCPUs (AMD EPYC).", "Together these used 20 vCPU-minutes."]}}